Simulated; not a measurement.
{"formula": "NaInCr2O8·2H2O", "space_group": "C2/m", "property": "effective masses", "method": {"name": "r²SCAN without spin–orbit coupling or phonons, as the bare bands' conductivity masses, averaged over each edge's carriers at 300 K", "program": "The DFT code and BoltzTraP2 26.3.1"}, "notes": ["A carrier's mass is the harmonic mean over directions.", "The distance to the next band is the least at one k-point, among the states within 0.1 eV of the edge.", "Coordinates of k are in the reciprocal axes of the conventional cell.", "The remaining notes are on the crystal's structure and ground state.", "In a chromate or an alkali metal's vanadate, the gap in r²SCAN can be too wide, as four were by 15 to 23% in our tests."], "caution": "Some of these results are doubtful; see the notes after them.", "structure": {"cell": {"a": 10.773, "b": 5.608, "c": 7.323, "beta": 112.5}, "sites": [["Na", "2a", 0, 0, 0], ["In", "2c", 0, 0, 0.5], ["Cr", "4i", 0.386, 0, 0.1765], ["O", "4i", 0.2104, 0, 0.5601], ["O", "4i", 0.251, 0, 0.2222], ["O", "4i", 0.3483, 0, 0.943], ["O", "8j", 0.0232, 0.2547, 0.7278], ["H", "4i", 0.2456, 0, 0.4548], ["H", "4i", 0.2796, 0, 0.6944]], "relaxed_in": "r²SCAN", "starting_structure": "a measured one from the Crystallography Open Database"}, "values": {"electron_mass_mₑ": 4.1, "electron_masses_by_direction_mₑ": {"along b": 3.5, "at 7° from the normal to the ab plane": 3.8, "at 7° from a": 5.7}, "electron_density_of_states_mass_mₑ": 7.4, "effective_density_of_conduction_states_at_300_K_per_cm3": 5.1e+20, "conduction_bottom_at": "zone-boundary point k = (1, 0, −0.5)", "distance_to_the_next_conduction_band_eV": 0.08, "hole_mass_mₑ": 3.2, "hole_masses_by_direction_mₑ": {"along b": 1.8, "at 7° from the normal to the ab plane": 3.1, "at 7° from a": 16}, "hole_density_of_states_mass_mₑ": 4.2, "effective_density_of_valence_states_at_300_K_per_cm3": 2.2e+20, "valence_top_at": "zone-boundary point k = (1, 0, −0.5)", "distance_to_the_next_valence_band_eV": 0.06}, "ground_state": {"method": "r²SCAN", "program": "dft", "energy_above_hull_meV_per_atom": 0, "magnetic_order": "none"}, "notes_on_the_results": {"on_the_method": {"known_error": "We have no test on bands as narrow as its electrons' and holes', whose masses depend strongly on the functional, and whose real carriers often hop as small polarons."}}, "run_times": {"this_property": ["r²SCAN single point with band energies, 5 runs (18 atoms, 48 k-points): from 7 s (bands at 72 k-points) to 15 s (bands at 320 k-points) on 16 vCPUs (AMD EPYC), summing to 57 s.", "BoltzTraP2, band interpolation and Boltzmann transport (18 atoms, 9 bands, 587 irreducible k-points): 12 s on 4 vCPUs (Intel Xeon).", "Together these used 16 vCPU-minutes."]}}